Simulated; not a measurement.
{"formula": "Nb7Te12", "space_group": "C2/m", "property": "band gap", "method": {"name": "HSE06, without phonons or spin–orbit coupling", "program": "dft", "known_error": "In our tests HSE06 left no gap in two magnets that are measured to have one of about 1 eV or more."}, "notes": ["The calculation keeps the crystal's symmetry, so it could miss a gap that needs orbitals or charges to order, or atoms to pair.", "Spin–orbit coupling, which is left out, can open a gap in a partly filled 4d or 5d shell.", "The remaining notes are on the crystal's structure and ground state.", "r²SCAN+rVV10 can give a metal moments that are too large, or that the real one lacks, and can choose the wrong order."], "caution": "The crystal's structure or ground state is in some doubt; see the notes after the results.", "structure": {"cell": {"a": 6.427, "b": 11.131, "c": 14.154, "beta": 98.71}, "sites": [["Nb", "2a", 0, 0, 0], ["Nb", "4i", 0.0831, 0, 0.2491], ["Nb", "8j", 0.084, 0.3334, 0.2518], ["Te", "4i", 0.2042, 0, 0.6199], ["Te", "4i", 0.3002, 0, 0.8777], ["Te", "8j", 0.2113, 0.1705, 0.1223], ["Te", "8j", 0.2077, 0.3345, 0.6198]], "relaxed_in": "r²SCAN+rVV10", "starting_structure": "a guess, made by putting other elements into a known structure and scaling its cell"}, "values": {"band_gap_eV": 0.0}, "ground_state": {"method": "r²SCAN+rVV10", "program": "dft", "energy_above_hull_meV_per_atom": 15, "band_gap_eV": 0.0, "band_gap_with_spin_orbit_eV": 0.0, "magnetic_order": "antiferromagnetic", "kind_of_order_is_decided_in_this_method": false}, "notes_on_the_results": {"notes": ["The remaining notes are on the crystal's structure and ground state.", "The magnetic order is undecided, since the lowest states are too close to rank with confidence."]}, "run_times": {"this_property": ["HSE06 single point with band energies, 2 runs (38 atoms, 9 k-points, bands at 3 k-points, spin-polarised): 2.2 to 3.4 min each on 32 vCPUs (AMD EPYC).", "PBEsol+U single point, 6 runs (38 atoms, 9 k-points, spin-polarised): 29 s to 2.8 min each on 4 vCPUs (AMD EPYC), summing to 11 min.", "PBEsol+U search for the lowest filling of the orbitals (38 atoms, 9 k-points, spin-polarised, light settings): 34 min on 16 vCPUs (AMD EPYC).", "Together these used 13 vCPU-hours."]}}